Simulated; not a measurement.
{"formula": "CsHSO4", "space_group": "P2_1/c", "property": "electronic permittivity and Born charges", "method": {"name": "HSE06 perturbation theory, with the ions held, on the structure from r²SCAN", "program": "dft", "known_error": "In our tests of HSE06 on 19 crystals without moments, the electronic permittivity was typically 2% from the measured one, and at worst 35% too low, but no tested crystal was molecular or hydrogen-bonded."}, "notes": ["The indices and the reflectance, at normal incidence, hold well below the gap and above the vibrations, and the polarisability is by Clausius and Mossotti's relation. A single permittivity is a mean over directions, and the single index and the reflectance follow from the mean electronic permittivity. The principal indices are listed lowest first, and the birefringence is their spread.", "Tensors have x along a and y in the plane of a and b, and a Born tensor is that of the atom at its site's listed position, with a row for each direction of the field. An element's sites are numbered in the structure's order.", "The structure's stability wasn't tested in HSE06.", "The remaining notes are on the crystal's structure and ground state.", "The gap in r²SCAN is typically 20 to 30% too narrow, by our tests."], "structure": {"cell": {"a": 7.783, "b": 8.172, "c": 7.732, "beta": 110.61}, "sites": [["Cs", "4e", 0.2147, 0.1292, 0.2088], ["H", "4e", 0.3701, 0.7049, 0.9529], ["S", "4e", 0.2479, 0.6316, 0.2216], ["O", "4e", 0.1025, 0.7507, 0.142], ["O", "4e", 0.1951, 0.0014, 0.8167], ["O", "4e", 0.3323, 0.5729, 0.0901], ["O", "4e", 0.4134, 0.727, 0.368]], "relaxed_in": "r²SCAN", "starting_structure": "a measured one from the Crystallography Open Database"}, "values": {"electronic_permittivity": 2.23, "refractive_index": 1.49, "principal_refractive_indices": [1.475, 1.493, 1.514], "birefringence": 0.04, "reflectance_below_the_gap": 0.039, "electronic_polarisability_Å3_per_formula_unit": 8.0, "electronic_permittivity_tensor": [[2.23, 0, -0.06], [0, 2.23, 0], [-0.06, 0, 2.24]], "born_charges_e": [{"site": "Cs", "mean": 1.36, "tensor": [[1.41, -0.01, 0.01], [-0.04, 1.39, 0.02], [0.01, -0.02, 1.29]]}, {"site": "H", "mean": 0.77, "tensor": [[0.51, 0.32, -0.34], [0.31, 0.75, -0.42], [-0.52, -0.64, 1.05]]}, {"site": "S", "mean": 3.33, "tensor": [[3.32, -0.15, -0.31], [0.12, 3.28, -0.15], [-0.21, 0.14, 3.39]]}, {"site": "O1", "mean": -1.31, "tensor": [[-1.39, 0.44, -0.24], [0.36, -1.42, 0.31], [-0.25, 0.31, -1.12]]}, {"site": "O2", "mean": -1.33, "tensor": [[-1.17, 0.34, 0.33], [0.37, -1.64, -0.46], [0.29, -0.35, -1.19]]}, {"site": "O3", "mean": -1.47, "tensor": [[-1.56, 0.13, 0.71], [0.08, -1.11, -0.03], [0.81, -0.03, -1.74]]}, {"site": "O4", "mean": -1.35, "tensor": [[-1.12, -0.05, -0.15], [-0.11, -1.24, -0.59], [-0.14, -0.77, -1.68]]}]}, "ground_state": {"method": "r²SCAN", "program": "dft", "energy_above_hull_meV_per_atom": 0, "magnetic_order": "none"}, "run_times": {"this_property": ["HSE06 single point (28 atoms, 6 k-points): 14 s on 16 vCPUs (AMD EPYC).", "HSE06 DFPT permittivity and Born charges with their ground state (28 atoms, 6 k-points, further k-points of its own for the field's response): 81 s on 16 vCPUs (AMD EPYC).", "Together these used 25 vCPU-minutes."]}}